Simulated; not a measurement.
{"formula": "Zr6TiAl5", "space_group": "Immm", "property": "magnetic ground state among collinear orders", "method": {"name": "r²SCAN", "program": "dft", "known_error": "On metals with no moment on V to Ni or in an f shell in our tests, it told rightly whether a magnet has a net moment or is an antiferromagnet in 4 of 7, gave moments to 7 of 18 that have no magnetic order, and made weak magnets' moments several times too large. Its competing phases and elements may have used any of our builds. Put on one zero, their energies agreed within 0.13 meV per atom in nine of ten, but about one magnetic run in fifty ended in another state."}, "notes": ["The moments are spins alone, and a site's is that within a sphere whose radius is about 0.4 of its atom's shortest bond.", "A label such as Zr1 counts that element's sites, in the structure's order.", "r²SCAN can give a metal moments that are too large, or that the real one lacks, and can choose the wrong order."], "caution": "Some of these results are doubtful; see the notes after them.", "values": {"magnetic_order": "antiferromagnetic", "kind_of_order_is_decided_in_this_method": true, "net_moment_μB_per_formula_unit": 0.0, "site_moments_μB": {"Zr1": [0.04, -0.04], "Zr2": [0.05, -0.05], "Ti": [1.05, -1.05]}, "list_of_orders": [{"order": "the ground state's order (spins opposed in all of the Ti–Ti pairs at 4.32 Å and half at 8.07 Å)", "energy_meV_per_magnetic_atom": -13.1}, {"order": "spins opposed in none of the Ti–Ti pairs at 4.32 Å and all at 8.07 Å", "energy_meV_per_magnetic_atom": -5.3}, {"order": "parallel spins", "energy_meV_per_magnetic_atom": 0}, {"order": "spins opposed in none of the Ti–Ti pairs at 4.32 Å and half at 8.07 Å", "energy_meV_per_magnetic_atom": 13.5}]}, "structure": {"cell": {"a": 4.32, "b": 8.155, "c": 13.247}, "sites": [["Zr", "4g", 0, 0.2481, 0], ["Zr", "8l", 0, 0.2504, 0.3322], ["Ti", "2b", 0, 0.5, 0.5], ["Al", "2c", 0.5, 0.5, 0], ["Al", "4i", 0, 0, 0.1631], ["Al", "4j", 0.5, 0, 0.3327]], "relaxed_in": "r²SCAN", "starting_structure": "a calculated one from the Alexandria database"}, "ground_state": {"method": "r²SCAN", "program": "dft", "energy_above_hull_meV_per_atom": 91}, "notes_on_the_results": {"notes": ["By their coarse meshes of k-points, the list's energies can be several meV off.", "Spins are opposed in all of the Ti–Ti pairs at 4.32 Å. The spins form alternating (110) layers, 3.8 Å apart.", "This is the lowest state found from five collinear starts. The list's distances and energies, per Ti, are from rougher runs with fewer k-points, on the structure relaxed from parallel spins. With the full k-points, and relaxed only where that promised a gain, this state lies 15.4 meV per Ti below parallel spins. Relaxing this order promised next to no gain, so its structure is the one to which the parallel start relaxed. The list leaves out the state without moments, which lies at +39."]}}